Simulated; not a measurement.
{"formula": "SrMnF6", "space_group": "R-3", "property": "dielectric response", "method": {"name": "r²SCAN+U (U = 1.7 eV on Mn) finite displacements for the vibrations and the Born charges, by forces and Berry phases, and HSE06 perturbation theory for the electronic permittivity, at 0 K, in its magnetic order", "program": "dft", "known_error": "In our tests of this method on magnetic insulators in which HSE06 gave a value, most of them with a U, the electronic permittivity was typically 5% from the measured one (12 crystals, whose mean errors reached 10%), and the static one typically 7% (15, many measured at room temperature, whose mean errors reached 21%)."}, "notes": ["Perturbation theory here doesn't take r²SCAN with spin, so the electronic permittivity is HSE06's, on the same structure.", "The indices and the reflectance, at normal incidence, hold well below the gap and above the vibrations, and the polarisability is by Clausius and Mossotti's relation. A single permittivity is a mean over directions, and the single index and the reflectance follow from the mean electronic permittivity. The principal indices are listed lowest first, and the birefringence is their spread.", "Tensors have x along a and y in the plane of a and b, and a Born tensor is that of the atom at its site's listed position, with a row for each direction of the field.", "The listed frequencies are harmonic, at Γ and transverse, with each degenerate set given once. Stability away from Γ wasn't calculated.", "The remaining notes are on the crystal's structure and ground state.", "In our tests on five chlorides and bromides, the gap in r²SCAN with a U was up to 1.5 eV too narrow. We have tested no fluoride, whose gap may be several eV too narrow.", "r²SCAN+U can choose the wrong magnetic order, or give one to a crystal that really has none."], "caution": "The crystal's structure or ground state is in some doubt; see the notes after the results.", "structure": {"cell": {"a": 5.235, "c": 14.668}, "sites": [["Sr", "3a", 0, 0, 0], ["Mn", "3b", 0, 0, 0.5], ["F", "18f", -0.0306, 0.2644, 0.5718]], "relaxed_in": "r²SCAN+U (U = 1.7 eV on Mn)", "starting_structure": "a calculated one, made by putting other elements into a structure from the Materials Project or the Crystallography Open Database and relaxing it with the learned potential PET-OMat"}, "values": {"static_permittivity": 5.89, "electronic_permittivity": 2.3, "ionic_permittivity": 3.59, "refractive_index": 1.52, "principal_refractive_indices": [1.511, 1.511, 1.525], "birefringence": 0.015, "reflectance_below_the_gap": 0.042, "electronic_polarisability_Å3_per_formula_unit": 8.36, "static_permittivity_tensor": [[5.54, 0, 0], [0, 5.54, 0], [0, 0, 6.59]], "electronic_permittivity_tensor": [[2.28, 0, 0], [0, 2.28, 0], [0, 0, 2.33]], "born_charges_e": [{"site": "Sr", "mean": 2.65, "tensor": [[2.57, -0.3, 0], [0.3, 2.57, 0], [0, 0, 2.82]]}, {"site": "Mn", "mean": 3.57, "tensor": [[3.55, 0.2, 0], [-0.2, 3.55, 0], [0, 0, 3.62]]}, {"site": "F", "mean": -1.04, "tensor": [[-0.73, 0.29, 0.29], [0.26, -1.31, -0.68], [0.22, -0.67, -1.07]]}], "infrared_active_frequencies_cm-1": [121, 133, 218, 261, 325, 342, 595, 613], "permittivity_that_each_adds": [0.98, 1.46, 0.11, 0.19, 0.0, 0.11, 0.49, 0.24], "other_optical_frequencies_cm-1": [103, 159, 300, 310, 517, 613], "highest_polar_longitudinal_frequency_cm-1": 710}, "ground_state": {"method": "r²SCAN+U", "program": "dft", "energy_above_hull_meV_per_atom": 30, "magnetic_order": "ferromagnetic", "kind_of_order_is_decided_in_this_method": false}, "notes_on_the_results": {"notes": ["Of the 3.59 that the ions add to the mean permittivity, 1.46 comes from the vibration at 133 cm⁻¹ (kinetic energy 57% Sr and 34% F), 0.98 from that at 121 cm⁻¹ (53% Sr and 42% F) and 0.49 from that at 595 cm⁻¹ (54% F and 46% Mn). The polar vibrations' mean frequency, weighted by what each adds and taken over inverse squares, is 151 cm⁻¹.", "The lowest optical vibration's kinetic energy is 100% F, and the highest one's 100% F.", "The structure's symmetry forbids piezoelectricity.", "For comparison, the crystal was relaxed again and calculated wholly in PBEsol, with a U of 3.9 eV on Mn. Its volume there is 7.4% larger. Its gap on the k-mesh is then 3.41 eV. That gives a mean electronic permittivity of 2.39 and a static one of 5.76, with the lowest vibration at 84 cm⁻¹. That relaxation, and any run in PBEsol with phonons or Berry phases, count in this record's times, but not in its values.", "The remaining notes are on the crystal's structure and ground state.", "The crystal lies 30 meV per atom above another structure of this formula, one built by analogy with a form of SrCrF₆, in space group R-3m.", "The magnetic order is undecided, since the lowest states are too close to rank with confidence.", "The gap depends on the order: in r²SCAN+U and on the same k-points, another state, with opposed spins and no net moment, has a gap that is 0.10 eV wider."]}, "run_times": {"this_property": ["r²SCAN+U finite-difference Γ-point phonons with their ground state (8 atoms, 98 k-points, spin-polarised): 31 s on 16 vCPUs (AMD EPYC).", "r²SCAN+U single point with Berry-phase polarisation, 9 runs (8 atoms, 5×5×5 k-mesh, spin-polarised): 5 to 12 s each on 4 vCPUs (AMD EPYC), summing to 97 s.", "HSE06 single point (8 atoms, 25 k-points, spin-polarised): 8 s on 16 vCPUs (AMD EPYC).", "HSE06 DFPT permittivity and Born charges with their ground state (8 atoms, 25 k-points, further k-points of its own for the field's response, spin-polarised): 48 s on 16 vCPUs (AMD EPYC).", "PBEsol+U single point, 2 runs (8 atoms, spin-polarised): 4 s (98 k-points) and 9 s (7×7×7 k-mesh) on 4 vCPUs.", "PBEsol+U relaxation (8 atoms, 98 k-points, spin-polarised, 8 steps): 28 s on 16 vCPUs (Intel Xeon).", "PBEsol+U single point with band energies (8 atoms, 7×7×7 k-mesh, bands at 91 k-points, spin-polarised): 7 s on 16 vCPUs (Intel Xeon).", "PBEsol+U single point with band energies (8 atoms, 7×7×7 k-mesh, bands at 18 k-points, spin-polarised): 26 s on 4 vCPUs (AMD EPYC 7R43).", "PBEsol+U DFPT Γ-point phonons, permittivity and Born charges with their ground state (8 atoms, 98 k-points, further k-points of its own for the field's response, spin-polarised): 16 s on 16 vCPUs (AMD EPYC).", "Together these used 46 vCPU-minutes."]}}